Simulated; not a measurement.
{"formula": "LuAu2", "space_group": "I4/mmm", "property": "orbital make-up of the electronic states", "method": {"name": "r²SCAN, with Löwdin's projections of the states", "program": "our DFT code", "known_error": "In our tests on 61 crystals, our DFT code and VASP agreed within 0.05 eV on a centre and 1 point on a share nine times in ten, but another choice of orbitals often changes a share by 10 to 60% of itself, and typically moves a centre by 0.1 eV, or by 0.3 for an early metal's d and 0.7 for a metal's p."}, "notes": ["Our DFT code projects the states on free atoms' orbitals, made orthogonal by Löwdin's method, and our own script averages over energy, so counts and shares are approximate.", "A shell's centre is the mean energy of the middle 80% of its filled states, over all its element's atoms, and its marks are the means around their 10% and 90% points. Its count includes its share of the bonds, so a formally empty shell has one too.", "Energies are from the Fermi level, and states are counted down to −12 eV, or −17 for Lu 5d. A shell may have gaps between its marks, so its centre is a mean and needn't be a level. Weight in a distant band can pull a mark far out, and the centre too.", "Densities of states are of both spins, and are converged to about 5%, except beside narrow peaks and in dips. Those at the Fermi level are averaged over about 0.1 eV, so beside a steep edge they take in its tail.", "The d shell of Lu is wide enough to take in part of the neighbours' states, so its weight in the filled states and at the Fermi level can be too high.", "r²SCAN puts Lu's filled 4f levels too high, so their centre is too shallow.", "These states are calculated without spin–orbit coupling, which would split Au 5d and Lu 4f."], "caution": "Some of these results are doubtful; see the notes after them.", "structure": {"cell": {"a": 3.652, "c": 8.906}, "sites": [["Lu", "2a", 0, 0, 0], ["Au", "4e", 0, 0, 0.3356]], "relaxed_in": "r²SCAN", "starting_structure": "a calculated one from the Materials Project"}, "values": {"filled_shells": {"Lu 5d": {"electrons_per_atom": 2.4, "centre_eV": -3.23, "lower_mark_eV": -6.4, "upper_mark_eV": -0.5}, "Lu 4f": {"electrons_per_atom": 14.0, "centre_eV": -5.1, "lower_mark_eV": -5.3, "upper_mark_eV": -4.9}, "Au 5d": {"electrons_per_atom": 9.6, "centre_eV": -4.93, "lower_mark_eV": -6.2, "upper_mark_eV": -3.6}}, "states_at_the_fermi_level_per_eV_per_atom": 0.31, "mean_states_per_eV_per_atom_in_ranges_from_the_fermi_level": {"−1.5 to 0 eV": 0.32, "−0.3 to 0 eV": 0.31, "0 to 0.3 eV": 0.31, "0 to 1.5 eV": 0.25}, "shares_at_the_fermi_level_percent": {"Lu 5d": 51, "Au 5d": 7, "the rest": 43}, "states_at_the_fermi_level_per_eV_per_atom_of_its_element": {"Lu 5d": 0.47, "Lu 4f": 0.001, "Au 5d": 0.03}}, "ground_state": {"method": "r²SCAN", "program": "our DFT code", "energy_above_hull_meV_per_atom": 0, "magnetic_order": "none"}, "notes_on_the_results": {"notes": ["Within 1.5 eV of the Fermi level the density of states, per eV and atom and averaged over about 0.1 eV, is highest (0.42) at −0.80 eV. Within 1.5 eV of the Fermi level it is lowest (0.17) at +0.85 eV.", "The rest of the states lies in shells that aren't named, such as most elements' outer s, or in no orbital, as between the atoms. At the Fermi level it is so large that the named shells are a poor description. Most metals' empty p shells aren't projected on, so their neighbours' counts and shares take in part of that weight."]}, "run_times": {"this_property": ["Our DFT code, r²SCAN single point with density of states (3 atoms, 11×11×11 k-mesh, 19×19×19 k-mesh for the density of states): 23 s on 4 vCPUs (AMD EPYC)."]}}